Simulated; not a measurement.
{"material": "amorphous La₆₁Zr₃₉ oxide", "nominal_atomic_percent": {"La": 22.63, "O": 62.89, "Zr": 14.47}, "how_its_cells_were_made": "The learned potential PET-MAD-S 1.6 cooled 6 melts of about 97 atoms (starting temperature 3900 to 4500 K) at 87 to 300 K/ps, with its pressure corrected to DFT's, to 45% of their starting temperature, and then to 300 K in a few ps. VASP, in r²SCAN+rVV10 without spin, then relaxed each glass's atoms and volume at 0 K. Springs kept the hot anions from pairing. So fast a quench leaves more disorder than a real glass has, and the composition may really crystallise or unmix.", "cell": "Number 6 of 6. One cell's values scatter about the glass's.", "atoms_in_the_cell": {"La": 22, "O": 61, "Zr": 14}, "structure": {"method": "A learned potential's quench, last relaxed in r²SCAN+rVV10 by our DFT code.", "cubic_cell_side_angstrom": 11.337, "positions_angstrom": {"La": [[3.55, 11.08, 3.53], [9.17, 7.13, 5.5], [3.83, 3.85, 3.79], [3.86, 7.64, 9.19], [5.76, 2.02, 1.16], [0.31, 2.83, 9.41], [6.13, 10.04, 10.99], [3.89, 7.47, 1.5], [9.02, 3.45, 2.67], [6.45, 1.84, 9.13], [8.29, 7.12, 8.92], [5.58, 4.77, 7.28], [0.93, 6.95, 3.4], [2.67, 2.17, 6.63], [1.36, 2.33, 1.61], [10.38, 10.75, 3.75], [1.17, 5.87, 7.27], [9.06, 7.65, 1.41], [2.85, 11.28, 9.77], [9.44, 0.2, 0.38], [7.0, 1.79, 5.19], [6.85, 9.73, 3.47]], "O": [[10.52, 7.56, 7.64], [0.84, 0.01, 1.99], [5.67, 11.15, 4.99], [8.02, 9.73, 1.24], [8.06, 3.91, 9.26], [3.7, 3.22, 1.23], [9.71, 1.86, 8.09], [6.51, 3.55, 3.45], [4.27, 1.03, 8.0], [8.91, 8.86, 3.92], [3.14, 6.2, 3.52], [5.58, 7.76, 11.23], [10.33, 7.77, 10.58], [3.8, 5.81, 10.84], [1.13, 0.97, 8.1], [8.11, 5.59, 6.99], [1.37, 7.06, 9.41], [3.71, 6.36, 7.08], [6.77, 0.15, 7.46], [2.82, 1.84, 3.48], [1.36, 4.37, 11.32], [7.92, 9.45, 9.41], [5.56, 7.72, 3.56], [8.34, 6.03, 3.29], [2.08, 1.92, 10.72], [2.46, 3.86, 8.63], [7.94, 6.19, 11.05], [11.33, 3.62, 3.06], [1.89, 7.6, 5.51], [8.91, 1.05, 2.66], [5.46, 11.13, 2.11], [4.75, 2.9, 5.71], [4.13, 8.98, 6.0], [7.13, 2.94, 7.06], [1.47, 7.27, 1.03], [9.21, 3.34, 5.22], [5.42, 5.62, 5.13], [9.05, 0.03, 5.85], [11.06, 5.82, 5.07], [3.1, 9.46, 0.11], [5.97, 6.3, 9.01], [4.76, 9.75, 8.76], [1.98, 4.16, 5.41], [4.87, 0.8, 10.73], [0.4, 10.18, 10.71], [10.53, 5.03, 9.63], [10.16, 2.59, 0.18], [10.22, 5.51, 1.02], [5.48, 5.6, 1.67], [1.89, 9.33, 8.22], [3.02, 11.21, 5.92], [2.48, 9.06, 2.94], [0.36, 1.69, 5.45], [7.52, 0.85, 10.95], [7.72, 8.54, 6.75], [10.28, 10.31, 8.18], [11.01, 8.8, 2.25], [5.28, 3.72, 10.14], [0.28, 10.22, 5.64], [11.08, 3.99, 7.17], [7.46, 3.77, 0.77]], "Zr": [[6.44, 5.67, 3.37], [4.0, 7.16, 5.18], [0.02, 8.77, 9.13], [8.99, 3.77, 7.35], [4.9, 10.76, 6.96], [3.24, 3.82, 10.59], [0.01, 3.67, 5.06], [5.98, 5.56, 10.98], [1.98, 9.49, 6.26], [10.82, 0.6, 6.94], [1.26, 9.52, 1.13], [8.3, 10.19, 7.55], [0.4, 6.11, 11.02], [9.05, 4.32, 10.96]]}}, "density": {"method": "The volume that VASP's r²SCAN+rVV10 gave after the learned potential's quench.", "known_error": "It was 4% from the measured density (root mean square) in 45 oxide glasses and dense films.", "g_per_cm3": 6.05}, "thermal_conductivity": {"method": "Calculated by the harmonic theory of Allen and Feldman, in r²SCAN+rVV10 without spin, by our plane-wave PAW DFT code. That relaxed the cell's atoms again at its volume, to 0.003 eV/Å, and found its force constants by perturbation theory, at 500 eV and Γ. They were interpolated to 4×4×4 wavevectors, with the long-ranged forces of the Born charges. A mode's diffusivity sums its couplings to the others by the heat flux, and we gave that sum's delta function a Gaussian's standard deviation of 0.93 meV, which is four spacings of the lower half of the modes. The modes have Bose–Einstein statistics, and the structure is frozen at every temperature. Anharmonicity, the long free paths of sound waves, any electrons' heat and a film's interfaces are left out.", "known_error": "It usually reads low, and it failed its check on films. For about 55 bulk oxide glasses at room temperature, it gave a median 0.8 of the measured value, and 0.65 to 1.1 for eight in ten. About a quarter of those were measured as diffusivities, which we multiplied by our own heat capacities. For 19 oxide and nitride films the median was 0.8 too, but that range was 0.5 to 1.6, and it predicted the changes between one laboratory's films no better than assuming none. In–Zn and In–Ga–Zn oxides read 0.45 to 0.75, and no oxide of Hf or Zr could be checked. Other temperatures are nearly unchecked, and the cold values can be much lower still, as Si₃N₄'s was at 100 K.", "cautions": ["Some of these results are doubtful; see the notes after them."], "at_300_k_w_per_m_k": 0.821, "along_x_y_and_z_at_300_k_w_per_m_k": [0.844, 0.812, 0.808], "by_temperature_w_per_m_k": {"100 K": 0.452, "150 K": 0.605, "200 K": 0.707, "250 K": 0.775, "300 K": 0.821, "400 K": 0.875, "500 K": 0.904, "600 K": 0.92}, "notes_on_the_results": {"cautions": ["In this cell, some interpolated modes away from Γ are imaginary, and are left out.", "In this cell, halving or doubling the Gaussian changes the value at 100 K by 11%."]}}, "dielectric_response": {"method": "Perturbation theory in r²SCAN+rVV10 by our DFT code, on a shifted 2×2×2 mesh, with the ions' part from the harmonic modes at Γ. One soft mode can dominate that part in a cell.", "known_error": "These weren't themselves checked against measurements. In 356 oxide cells both constants were a median 2% above those of a method in VASP, whose static constant erred by about 25% against measured oxides. That one was 1.6 to 1.8 times too high for five of nine films with much La or Zr, and only 0.4 to 0.6 of the four highest measured constants, those of Nb₂O₅, SrTa₂O₆, LaLuO₃ and a bismuth borate.", "electronic_dielectric_constant": 4.44, "static_dielectric_constant": 31.7, "mean_born_charges_e": {"La": 4.19, "O": -2.65, "Zr": 4.98}}, "notes_on_the_results": {"remarks": ["3 of the 6 melts showed Bragg peaks at first, and ended amorphous only when cooled again, faster."]}, "run_times": ["r²SCAN+rVV10 relaxation, perturbation theory with a field and Allen–Feldman sums in our DFT code (97 atoms): 640 s on 16 vCPUs (AMD EPYC)."]}